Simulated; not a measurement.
{"film": "amorphous InGaZnO₄ of low density (4.75 g/cm³)", "defect": "none", "method": "Plane-wave PAW DFT in VASP 6.6.1, with the potentials In_d, Ga_d_GW, Zn, O and H, at 450 eV, in a periodic amorphous cell of about 72 metal atoms, made self-consistent at the one k-point (¼, ¼, ¼). Each run begins with a rough one in PBEsol, which in a charged cell gives a BRMIX warning, as it starts from neutral atoms. Every run is a single point at a structure that r²SCAN relaxed in our DFT code, in a cell that a learned potential had quenched. r²SCAN and LAK are meta-GGAs, and HSE06 is a screened hybrid. A shift is a core electron's binding energy, as XPS sees it, less its element's mean in the perfect cell. An initial-state shift has no hole, and is that of the depth of r²SCAN's 1s level, for the metals too. A shift with the hole comes from the cost in total energy of taking an electron from one atom's O 1s, In 3d, Ga 2p or Zn 2p shell and out of the cell, while the valence electrons relax, without spin, and the atoms and the other core electrons are held. That cost less the 1s level's depth is set against its mean over eight O, or two atoms of that metal, drawn at random from the perfect cell, and the difference is added to the initial-state shift. So a cell's drawn atoms of one element have the same mean shift in every method, and the methods' agreement on the metals is partly by construction. The crystals were relaxed in r²SCAN in VASP, and then run likewise. In, Ga and Zn count as bonded to O within 2.65, 2.35 and 2.5 Å, and to H within 2.45, 2.2 and 2.25, and H to O within 1.3.", "film's_making": "The film is modelled by 8 cubic, periodic and stoichiometric cells of 168 atoms, with no surface and no hydrogen of their own. A learned potential cooled each from a melt, at 10 K/ps from 1,900 to 700 K, in a swollen box that it then released, which left it less dense, with wider voids. r²SCAN relaxed the cells to zero pressure, though a cube keeps a shear stress of about 1 GPa, and aged them: it put a vacancy (neutral, and +2) or a proton at each O, or a hydride beside each metal atom, relaxed, undid that and relaxed again, and kept any form that was over 0.04 eV lower with no O–O or metal–metal bond. A wider search can still find lower ones. A sputtered or ALD film isn't made so, and its structure may differ.", "known_errors": "An initial-state shift can have the wrong sign beside a defect: in our first 450 or so defects, r²SCAN's hole added 0.4 to 1.0 eV at a hydroxyl, and took 0.3 to 1.0 eV from a metal with trapped electrons, 0.2 ± 0.1 from a hydride's metal and 0.1 ± 0.2 from an O beside a vacancy. Beside a charged defect that was alone, with no free carriers, the shifts would be roughly 0.2 eV higher for each positive charge and lower for each negative one, which can be 100% of them, and that isn't added. The few drawn atoms leave the zero of the shifts with a hole unsure by about 0.04 eV, or 8% of a shift of 0.5 eV. In five defects' cells, a cutoff of 600 eV or four k-points moved r²SCAN's shifts by at most 0.01 eV, or 2% of their mean size. Between gases, such shifts were within about 5% of those of PySCF with all electrons, though each metal had only two or three gases. No larger cell was tried, and no second code has repeated a film.", "lab_check": "Against hydroxyls' measured O 1s shifts in eight crystalline hydroxides and oxyhydroxides, r²SCAN's were 14% (0.16 eV) off on average, mostly too small, which passes our bar of 25%. LAK's and HSE06's were 12% off. In amorphous InGaZnO₄, ZnGa₂O₄ and ZnAl₂O₄, seven separations of O 1s from a metal's line, less the same in that metal's own oxide, were 92% (0.23 eV) off in r²SCAN, which misses that bar, though the sources themselves scatter by 0.1 to 0.3 eV. The shifts of metal–metal bonds in GaSe and InSe had the right sign and were 33% too small, but are too few for a test. No shift at a vacancy or a hydride was checked.", "summary_of": "XPS shifts", "density_g/cm³": 4.75, "cells": 8, "the Ga 2p shift of an atom drawn at random, with the hole, in eV": {"values": 16, "mean": {"r²SCAN": -0.18, "LAK": -0.18, "HSE06": -0.18}, "standard_deviation": {"r²SCAN": 0.26, "LAK": 0.27, "HSE06": 0.28}, "least": {"r²SCAN": -0.65, "LAK": -0.67, "HSE06": -0.69}, "most": {"r²SCAN": 0.31, "LAK": 0.33, "HSE06": 0.35}}, "the In 3d shift of an atom drawn at random, with the hole, in eV": {"values": 16, "mean": {"r²SCAN": -0.1, "LAK": -0.1, "HSE06": -0.1}, "standard_deviation": {"r²SCAN": 0.26, "LAK": 0.26, "HSE06": 0.28}, "least": {"r²SCAN": -0.51, "LAK": -0.51, "HSE06": -0.54}, "most": {"r²SCAN": 0.4, "LAK": 0.4, "HSE06": 0.43}}, "the O 1s shift of an atom drawn at random, with the hole, in eV": {"values": 64, "mean": {"r²SCAN": -0.04, "LAK": -0.04, "HSE06": -0.04}, "standard_deviation": {"r²SCAN": 0.37, "LAK": 0.37, "HSE06": 0.38}, "least": {"r²SCAN": -0.9, "LAK": -0.91, "HSE06": -0.91}, "most": {"r²SCAN": 0.83, "LAK": 0.84, "HSE06": 0.85}, "mean_by_the_atom's_neighbours,_or_for_a_hydroxyl's_H_by_its_O's": {"Ga2Zn (7 values)": {"r²SCAN": 0.35, "LAK": 0.34, "HSE06": 0.36}, "In2Ga (9 values)": {"r²SCAN": -0.2, "LAK": -0.18, "HSE06": -0.19}, "In2GaZn (3 values)": {"r²SCAN": 0.12, "LAK": 0.12, "HSE06": 0.13}, "In2Zn (4 values)": {"r²SCAN": -0.58, "LAK": -0.58, "HSE06": -0.59}, "InGa2 (6 values)": {"r²SCAN": 0.4, "LAK": 0.42, "HSE06": 0.42}, "InGaZn (14 values)": {"r²SCAN": -0.13, "LAK": -0.13, "HSE06": -0.13}, "InGaZn2 (4 values)": {"r²SCAN": 0.15, "LAK": 0.15, "HSE06": 0.16}, "InZn2 (4 values)": {"r²SCAN": -0.41, "LAK": -0.43, "HSE06": -0.45}}}, "the Zn 2p shift of an atom drawn at random, with the hole, in eV": {"values": 16, "mean": {"r²SCAN": 0.0, "LAK": 0.0, "HSE06": 0.0}, "standard_deviation": {"r²SCAN": 0.43, "LAK": 0.43, "HSE06": 0.44}, "least": {"r²SCAN": -0.62, "LAK": -0.62, "HSE06": -0.65}, "most": {"r²SCAN": 0.75, "LAK": 0.75, "HSE06": 0.78}, "mean_by_the_atom's_neighbours,_or_for_a_hydroxyl's_H_by_its_O's": {"3 O (4 values)": {"r²SCAN": 0.54, "LAK": 0.54, "HSE06": 0.56}, "4 O (12 values)": {"r²SCAN": -0.19, "LAK": -0.19, "HSE06": -0.19}}}, "the binding energy of O 1s less Ga 2p's, less the same in crystalline β-Ga₂O₃, in eV": {"values": 8, "mean": {"r²SCAN": -0.25, "LAK": -0.21, "HSE06": -0.26}, "standard_deviation": {"r²SCAN": 0.07, "LAK": 0.07, "HSE06": 0.07}, "least": {"r²SCAN": -0.34, "LAK": -0.3, "HSE06": -0.35}, "most": {"r²SCAN": -0.14, "LAK": -0.1, "HSE06": -0.14}}, "the binding energy of O 1s less In 3d's, less the same in crystalline In₂O₃, in eV": {"values": 8, "mean": {"r²SCAN": 0.11, "LAK": 0.14, "HSE06": 0.07}, "standard_deviation": {"r²SCAN": 0.07, "LAK": 0.07, "HSE06": 0.07}, "least": {"r²SCAN": 0.04, "LAK": 0.07, "HSE06": 0.0}, "most": {"r²SCAN": 0.21, "LAK": 0.22, "HSE06": 0.2}}, "the binding energy of O 1s less Zn 2p's, less the same in crystalline ZnO, in eV": {"values": 8, "mean": {"r²SCAN": -0.35, "LAK": -0.29, "HSE06": -0.31}, "standard_deviation": {"r²SCAN": 0.09, "LAK": 0.1, "HSE06": 0.1}, "least": {"r²SCAN": -0.46, "LAK": -0.42, "HSE06": -0.46}, "most": {"r²SCAN": -0.22, "LAK": -0.17, "HSE06": -0.19}}}